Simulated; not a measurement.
{"material": "amorphous Ti₀.₈Ga₀.₂O₁.₆₃N₀.₁₈ on 4H-SiC", "family": "amorphous insulators on GaN and silicon carbide", "design": {"channel": "4H-SiC", "host": "Ti", "guest": "Ga", "share": 0.2, "nitrogen": 0.1}, "what": "one cell of amorphous Ti₀.₈Ga₀.₂O₁.₆₃N₀.₁₈", "formula": "Ga8Ti32N8O64", "method": "Quenched from the melt with the learned potential PET-MAD, which also gave the vibrations, and relaxed with its cell in r²SCAN (our DFT code). The gap with vibrations is from one snapshot, so its difference from the gap at rest is noisy. A gap is at Γ. It passes over one filled level for every 20 anions, and up to as many empty ones that are spread over fewer than ten atoms. The number of empty levels that are passed over is 1 in r²SCAN, 0 in HSE06, and in dielectric-dependent PBE0 0 at rest and 0 in the snapshot. So those four gaps may not all end on the same level. With no empty level passed over in each, and the same filled ones, the gaps would be 2.88, 3.96, 4.22 and 4.14 eV. Our DFT code is version 0.2.0, and VASP is version 6.6.1, in our patched build r10. PET-MAD gives forces in two ways, as the gradient of its energy and by a quicker direct prediction, which needn't agree with it. This cell was quenched with the gradient, and the glasses in the method's own check against measurements with the direct forces. The optical permittivity is from r²SCAN in VASP.", "check_against_measurements": {"summary": "Barriers for holes were compared with 18 photoemission values from three groups, mostly of simple oxides on GaN. A change of insulator within one group's values was 0.63 eV off, against 1.03 eV for predicting no change, but among the metal oxides alone it was hardly better than predicting no change. Barriers for electrons failed the same check (1.6 eV off, no better than no change), and oxynitrides, the interface's own dipole and the other properties are unchecked.", "properties": {"barrier for holes": {"bar": "missed, with an error in a change of 0.63 eV, where 0.5 was allowed and predicting no change gives 1.03", "least_change_taken_as_resolved": "0.65 eV"}}, "failed": {"barrier for electrons": "an error in a change of 1.63 eV, against a bar of 0.50 and 1.60 for predicting no change"}}, "known_limit": "Against 12 measured cases on GaN and SiC, ten of this method's conduction edges were within about 0.8 eV, as often high as low. MgO's was about 3 eV too low, and that of an oxide of Al and Ti 1.5 eV too high. So a change in the barrier for electrons between insulators was no better than predicting none.", "caveats": ["By our own rule, a cell is partly crystallised if its cations' strongest Bragg peak is over half a perfect crystal's. Glassy ones have 0.15 to 0.4 of it, and some lie between.", "The hybrid's gaps of these glasses can miss those of real films by about 2 eV either way. Silica's is 9.9 eV against a measured 8.9 (Afanas'ev and Stesmans, 2000), and MgO's barriers on GaN are 2.3 eV for holes and 0.1 for electrons, against a measured 1.2 and 2.8 (Supardan and colleagues, 2019)."], "quench_ps": 14.7, "partly_crystallised": false, "density_g_cm3": 3.806, "optical_permittivity_zz": 5.166, "gap_ev": {"r2scan": 2.943, "hse06": 3.96, "dielectric_dependent_pbe0": 4.221, "dielectric_dependent_pbe0_with_vibrations": 4.135}, "cations": {"Ga": {"anions_around": 4.25, "median_bond_angstrom": 1.867}, "Ti": {"anions_around": 5.312, "median_bond_angstrom": 1.932}}, "largest_force_left_ev_angstrom": 0.066, "structure_from_learned_potential": {"lattice_angstrom": [[11.222, 0.0, 0.0], [0.0, 11.222, 0.0], [0.0, 0.0, 11.222]], "sites_fractional": [["O", 0.9508, 0.6917, 0.0691], ["O", 0.5392, 0.7146, 0.056], ["O", 0.7702, 0.3074, 0.6297], ["Ti", 0.1263, 0.4995, 0.542], ["O", 0.5153, 0.4452, 0.0879], ["Ti", 0.0549, 0.1282, 0.4363], ["Ti", 0.128, 0.9134, 0.2012], ["O", 0.1387, 0.8321, 0.6699], ["Ti", 0.348, 0.0363, 0.4867], ["O", 0.2093, 0.3031, 0.1894], ["O", 0.6035, 0.4712, 0.8915], ["O", 0.6244, 0.231, 0.3956], ["N", 0.87, 0.6019, 0.2667], ["O", 0.1807, 0.7638, 0.9081], ["O", 0.366, 0.7032, 0.7204], ["Ti", 0.4512, 0.5978, 0.1195], ["Ti", 0.4742, 0.1412, 0.0454], ["Ti", 0.9074, 0.0785, 0.1983], ["O", 0.9882, 0.0784, 0.7485], ["Ti", 0.3207, 0.254, 0.3018], ["O", 0.8117, 0.5294, 0.77], ["Ga", 0.4327, 0.8557, 0.7356], ["Ti", 0.8521, 0.9074, 0.5122], ["Ti", 0.6842, 0.5958, 0.8196], ["O", 0.5013, 0.0147, 0.3887], ["O", 0.2569, 0.4017, 0.557], ["O", 0.3741, 0.9537, 0.6184], ["O", 0.9759, 0.4721, 0.9477], ["Ti", 0.4288, 0.4402, 0.9168], ["O", 0.2849, 0.9031, 0.1323], ["N", 0.5868, 0.5832, 0.297], ["O", 0.9723, 0.345, 0.1269], ["Ga", 0.611, 0.748, 0.3184], ["O", 0.38, 0.2888, 0.9574], ["N", 0.5078, 0.4281, 0.5393], ["O", 0.3422, 0.6053, 0.25], ["Ti", 0.0288, 0.0491, 0.9117], ["O", 0.4741, 0.8173, 0.2667], ["Ga", 0.4474, 0.5712, 0.6425], ["N", 0.771, 0.4535, 0.1273], ["O", 0.0959, 0.9366, 0.0278], ["Ga", 0.2037, 0.7044, 0.7516], ["N", 0.5947, 0.9159, 0.7219], ["O", 0.9371, 0.9155, 0.1664], ["O", 0.3992, 0.8727, 0.892], ["Ti", 0.4119, 0.9576, 0.2435], ["Ti", 0.6502, 0.7945, 0.6159], ["Ti", 0.6313, 0.3184, 0.5338], ["Ga", 0.1812, 0.6243, 0.2856], ["N", 0.9007, 0.1247, 0.027], ["O", 0.7555, 0.0614, 0.2461], ["O", 0.7173, 0.8054, 0.1985], ["Ti", 0.0156, 0.7732, 0.9412], ["O", 0.4033, 0.4512, 0.7537], ["Ti", 0.7399, 0.5052, 0.2864], ["Ti", 0.9412, 0.5285, 0.1255], ["O", 0.5482, 0.21, 0.6396], ["O", 0.5206, 0.9878, 0.1067], ["O", 0.3717, 0.2013, 0.4763], ["O", 0.2798, 0.9726, 0.3492], ["O", 0.9813, 0.6742, 0.8254], ["O", 0.7519, 0.0393, 0.4988], ["O", 0.962, 0.2206, 0.5496], ["O", 0.9607, 0.3206, 0.7865], ["Ti", 0.2658, 0.9184, 0.9583], ["Ga", 0.899, 0.3738, 0.5042], ["O", 0.3934, 0.3883, 0.3238], ["O", 0.3558, 0.5636, 0.9876], ["O", 0.8871, 0.8186, 0.3833], ["O", 0.1043, 0.7657, 0.2482], ["O", 0.5991, 0.6446, 0.685], ["Ti", 0.3788, 0.3114, 0.6096], ["O", 0.0999, 0.2131, 0.9368], ["Ga", 0.5955, 0.0882, 0.7382], ["O", 0.7622, 0.1015, 0.7872], ["Ti", 0.2559, 0.182, 0.878], ["O", 0.4242, 0.644, 0.4947], ["O", 0.1864, 0.0748, 0.5474], ["Ti", 0.0724, 0.3362, 0.2665], ["O", 0.1401, 0.5584, 0.7117], ["O", 0.1679, 0.6162, 0.4482], ["O", 0.7812, 0.2975, 0.9311], ["O", 0.0366, 0.4173, 0.4135], ["Ti", 0.8803, 0.7703, 0.2308], ["O", 0.1655, 0.2322, 0.3843], ["N", 0.804, 0.8303, 0.6574], ["Ti", 0.664, 0.3816, 0.0354], ["O", 0.5587, 0.1244, 0.8966], ["Ti", 0.7332, 0.1349, 0.9639], ["O", 0.0602, 0.0313, 0.2932], ["O", 0.7616, 0.4155, 0.4262], ["O", 0.9906, 0.9853, 0.5345], ["O", 0.928, 0.9031, 0.8784], ["O", 0.6592, 0.8164, 0.458], ["Ti", 0.6547, 0.0783, 0.3766], ["Ti", 0.9523, 0.3034, 0.9692], ["Ti", 0.7671, 0.8847, 0.8229], ["Ti", 0.8831, 0.2099, 0.7015], ["O", 0.0886, 0.5119, 0.2063], ["Ga", 0.6196, 0.8572, 0.0686], ["O", 0.4092, 0.152, 0.2051], ["O", 0.7261, 0.7416, 0.8859], ["O", 0.7115, 0.9564, 0.9708], ["O", 0.9659, 0.4817, 0.6108], ["O", 0.3301, 0.0791, 0.989], ["Ti", 0.4525, 0.5312, 0.3872], ["Ti", 0.9782, 0.5138, 0.7782], ["O", 0.6328, 0.2189, 0.0799], ["N", 0.1863, 0.0219, 0.8319], ["Ti", 0.1153, 0.9861, 0.6664], ["O", 0.9517, 0.2097, 0.3079], ["O", 0.3056, 0.2254, 0.7328]]}, "structure_after_r2scan": {"lattice_angstrom": [[11.319, -0.088, -0.018], [-0.088, 11.227, 0.073], [-0.018, 0.073, 11.074]], "sites_fractional": [["O", 0.95, 0.6919, 0.0701], ["O", 0.5397, 0.7152, 0.0539], ["O", 0.7695, 0.3063, 0.6311], ["Ti", 0.1286, 0.4996, 0.5428], ["O", 0.5179, 0.4463, 0.0882], ["Ti", 0.0524, 0.1293, 0.4351], ["Ti", 0.1326, 0.9142, 0.2053], ["O", 0.1367, 0.8322, 0.6679], ["Ti", 0.3441, 0.0354, 0.4873], ["O", 0.2113, 0.3077, 0.185], ["O", 0.6043, 0.4688, 0.8892], ["O", 0.6222, 0.2312, 0.3913], ["N", 0.8711, 0.5998, 0.2691], ["O", 0.1796, 0.7645, 0.9073], ["O", 0.3644, 0.7031, 0.7187], ["Ti", 0.4523, 0.5974, 0.119], ["Ti", 0.4718, 0.1433, 0.0435], ["Ti", 0.907, 0.0771, 0.1985], ["O", 0.9858, 0.0814, 0.7516], ["Ti", 0.3199, 0.2542, 0.2994], ["O", 0.8115, 0.528, 0.7683], ["Ga", 0.4332, 0.8544, 0.7381], ["Ti", 0.8467, 0.9093, 0.5103], ["Ti", 0.6874, 0.5946, 0.8195], ["O", 0.4976, 0.0159, 0.3887], ["O", 0.2599, 0.4051, 0.5546], ["O", 0.3778, 0.9577, 0.6219], ["O", 0.9749, 0.4738, 0.9483], ["Ti", 0.4307, 0.4383, 0.9188], ["O", 0.2857, 0.9016, 0.1326], ["N", 0.5874, 0.5838, 0.2964], ["O", 0.9719, 0.3475, 0.1284], ["Ga", 0.6096, 0.7479, 0.3207], ["O", 0.3831, 0.2861, 0.9601], ["N", 0.5096, 0.4261, 0.5394], ["O", 0.3433, 0.6033, 0.2505], ["Ti", 0.0272, 0.0495, 0.9157], ["O", 0.4744, 0.8162, 0.2685], ["Ga", 0.4474, 0.5716, 0.644], ["N", 0.7716, 0.4552, 0.1261], ["O", 0.097, 0.937, 0.0308], ["Ga", 0.2033, 0.7051, 0.75], ["N", 0.595, 0.9123, 0.7257], ["O", 0.9349, 0.9152, 0.1677], ["O", 0.3978, 0.8716, 0.895], ["Ti", 0.4117, 0.9559, 0.2442], ["Ti", 0.6492, 0.7946, 0.6173], ["Ti", 0.6317, 0.316, 0.5334], ["Ga", 0.1845, 0.6257, 0.2852], ["N", 0.9013, 0.1252, 0.0257], ["O", 0.7552, 0.0606, 0.2457], ["O", 0.7167, 0.804, 0.1992], ["Ti", 0.0154, 0.773, 0.9399], ["O", 0.404, 0.4506, 0.7544], ["Ti", 0.7399, 0.5058, 0.2857], ["Ti", 0.9423, 0.5281, 0.1258], ["O", 0.5484, 0.2072, 0.6375], ["O", 0.5201, 0.9888, 0.1088], ["O", 0.3697, 0.2004, 0.4751], ["O", 0.2765, 0.9692, 0.3476], ["O", 0.9804, 0.6758, 0.8221], ["O", 0.7479, 0.042, 0.5005], ["O", 0.9615, 0.224, 0.549], ["O", 0.9606, 0.3226, 0.7869], ["Ti", 0.2644, 0.9171, 0.958], ["Ga", 0.9009, 0.3757, 0.502], ["O", 0.3989, 0.3856, 0.3213], ["O", 0.3567, 0.5608, 0.9876], ["O", 0.886, 0.816, 0.3856], ["O", 0.1065, 0.7655, 0.2499], ["O", 0.5992, 0.6431, 0.686], ["Ti", 0.3797, 0.3121, 0.606], ["O", 0.1007, 0.2133, 0.9395], ["Ga", 0.5958, 0.0844, 0.7363], ["O", 0.7603, 0.1005, 0.7862], ["Ti", 0.2532, 0.1794, 0.8763], ["O", 0.4321, 0.6453, 0.4939], ["O", 0.1846, 0.0706, 0.5457], ["Ti", 0.0763, 0.3387, 0.2641], ["O", 0.1404, 0.5573, 0.7143], ["O", 0.1738, 0.6181, 0.4501], ["O", 0.7817, 0.2971, 0.9333], ["O", 0.04, 0.4176, 0.4131], ["Ti", 0.8783, 0.7715, 0.2304], ["O", 0.166, 0.2338, 0.3832], ["N", 0.8027, 0.8309, 0.658], ["Ti", 0.6644, 0.381, 0.0351], ["O", 0.5612, 0.1242, 0.8958], ["Ti", 0.7298, 0.1364, 0.9642], ["O", 0.0592, 0.0305, 0.295], ["O", 0.7631, 0.4119, 0.4245], ["O", 0.984, 0.9905, 0.5351], ["O", 0.9281, 0.9028, 0.8804], ["O", 0.6608, 0.8225, 0.4576], ["Ti", 0.6519, 0.0792, 0.3752], ["Ti", 0.9545, 0.3029, 0.968], ["Ti", 0.7674, 0.8845, 0.8265], ["Ti", 0.8821, 0.2097, 0.7012], ["O", 0.0917, 0.5143, 0.2048], ["Ga", 0.6164, 0.8595, 0.0711], ["O", 0.4044, 0.1503, 0.2031], ["O", 0.7296, 0.7395, 0.8878], ["O", 0.7118, 0.9566, 0.9731], ["O", 0.9664, 0.4845, 0.6083], ["O", 0.3307, 0.0773, 0.9848], ["Ti", 0.454, 0.5305, 0.3868], ["Ti", 0.9773, 0.5151, 0.7771], ["O", 0.6301, 0.2187, 0.0806], ["N", 0.1831, 0.0218, 0.8306], ["Ti", 0.1097, 0.9855, 0.667], ["O", 0.9535, 0.2083, 0.307], ["O", 0.3071, 0.2261, 0.7319]]}, "run_times": ["r²SCAN and HSE06 on the channel's crystal in our DFT code (8 atoms): 8 s on 16 vCPUs (Intel Xeon).", "melt and quench of the insulator on the channel with PET-MAD, 10 runs (278 atoms): 1,010 to 2,592 s each on 16 vCPUs (AMD EPYC).", "r²SCAN relaxation of the stack in our DFT code, 10 runs (374 atoms): 169 to 728 s each on 16 vCPUs (Intel Xeon).", "melt, quench and vibrations of the glass with PET-MAD, on its energy's gradient, 6 runs (112 atoms): 4,351 to 4,649 s each on 4 vCPUs (AMD EPYC).", "r²SCAN relaxation of the glass in our DFT code, 6 runs (112 atoms): 147 to 460 s each on 16 vCPUs (AMD EPYC, Intel Xeon).", "levels of the glass in our DFT code, once with HSE06 and twice with dielectric-dependent PBE0, 6 runs (112 atoms): 397 to 775 s each on 16 vCPUs (AMD EPYC, Intel Xeon).", "r²SCAN bands of the glass on 2×2×2 k-points in our DFT code (112 atoms): 45 s on 16 vCPUs (Intel Xeon)."]}